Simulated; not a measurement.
{"formula": "AgCuS", "space_group": "Fddd", "property": "relaxed structure and formation energy", "method": {"name": "r²SCAN", "program": "dft", "known_error": "On compounds other than oxides and halides in our tests, it missed measured formation enthalpies by 0.06 eV per atom and volumes by 1.6% on average. Its competing phases and elements may have used any of our builds. Put on one zero, their energies agreed within 0.13 meV per atom in nine of ten, but about one magnetic run in fifty ended in another state."}, "notes": ["A learned potential took the relaxation's first steps, and DFT finished it. No distortion of lower symmetry was looked for, except any that an order of spins or orbitals brings, so the crystal may be unstable against one.", "The hull is built from a list of measured and predicted phases of these elements, in the same method. Most of those were relaxed by a learned potential and then loosely by DFT, which in a few left the potential's cell as it was.", "In our tests the cohesive energies of 22 transition metals missed by 0.4 eV per atom on average, and a compound carries its elements' errors in proportion.", "The formation energy is relative to fcc Ag, fcc Cu and orthorhombic S₈.", "r²SCAN puts Cu's and Ag's filled d levels too high, so such a compound's gap is typically 0.6 to 1.1 eV too narrow, and can close."], "caution": "Some of these results are doubtful; see the notes after them.", "values": {"formation_energy_eV_per_atom": -0.137, "energy_above_hull_meV_per_atom": 58, "cohesive_energy_eV_per_atom": 3.38, "band_gap_eV": 0.39, "gap_is_direct": false, "least_direct_gap_eV": 1.29, "density_g_per_cm3": 5.99, "volume_Å3_per_atom": 18.79, "magnetic_order": "none", "dimensions_of_bonding": 3, "is_polar": false, "nearest_neighbours_Å": {"Cu–S": 2.15, "Ag–S": 2.64}, "neighbours": {"Ag": "4 S (2 at 2.64 and 2 at 2.70 Å), 2 Cu at 2.74 Å and 1 Ag at 3.21 Å [AgS₄, with angles of 100, 104, 107 and 140°]", "Cu": "2 S at 2.15 Å (180° apart) and 2 Ag at 2.74 Å", "S": "2 Cu at 2.15 Å (110° apart) and 4 Ag (2 at 2.64 and 2 at 2.70 Å)"}, "shortest_distances_of_other_pairs_Å": {"Cu–Cu": 3.35}, "lowest_mixture_of_other_formulas": [{"formula": "CuS", "space_group": "R-3m", "share_of_atoms": 0.667, "formation_energy_eV_per_atom": -0.293, "structure_is_from": "our own calculations"}, {"formula": "Ag", "share_of_atoms": 0.333}], "energy_above_that_mixture_meV_per_atom": 58}, "measured": ["Measured on AgCuS (room-temperature orthorhombic (beta), Cmc21): band gap 1.25 eV (powder, 300 K, diffuse reflectance).", "Measured on AgCuS (room-temperature orthorhombic (beta), Cmc21): band gap 0.9 eV (optical diffuse reflectance).", "Measured on AgCuS (stromeyerite, Cmcm): density 6.26 g/cm³ (from X-ray cell).", "Measured on AgCuS (stromeyerite, Cmcm): density 6.33 g/cm³ (calculated from X-ray cell).", "Measured on CuAgS (Pmc21): volume 17.58 Å³/atom (13 K, diffraction).", "Measured on CuAgS (Pmc21): volume 17.63 Å³/atom (120 K, diffraction)."], "structure": {"origin_choice": 2, "cell": {"a": 9.049, "b": 9.897, "c": 10.071}, "sites": [["Ag", "16g", 0.125, 0.125, 0.4655], ["Cu", "16c", 0, 0, 0], ["S", "16e", 0.3854, 0.125, 0.125]], "relaxed_in": "r²SCAN", "before_relaxation": {"source": "a calculated one from the Alexandria database", "space_group": "Fddd", "origin_choice": 2, "cell": {"a": 9.168, "b": 9.892, "c": 10.244}, "sites": [["Ag", "16g", 0.125, 0.125, 0.4683], ["Cu", "16c", 0, 0, 0], ["S", "16e", 0.385, 0.125, 0.125]]}}, "notes_on_the_results": {"notes": ["With a gap as narrow as this crystal's, r²SCAN can put the wrong valley lowest, as it does in Ge.", "Through its 4 S, Ag shares edges with 3 Ag, and corners with 6 Ag (Ag–S–Ag 104 to 176°). That count leaves out Cu.", "Another structure of this formula, one from the Materials Project in space group Pnma, lies 41 meV per atom below the crystal. That structure has a formation energy of −0.178 eV per atom and 17.8 Å³ per atom, and is listed with 12 atoms in its primitive cell. On its own mesh of k-points, that structure's gap is 0.6 eV in r²SCAN (a full calculation, which looks between those k-points, may find it up to 1 eV narrower, or closed). The Materials Project or the COD lists a sample in that space group.", "The CuS in the mixture lies 8 meV per atom below a measured form, which is in space group P6_3/mmc (COD 9009723).", "No moments survive from a start with parallel spins.", "The band gap is indirect, from a point near k = (0.85, 0, 0) to Γ. The least direct gap lies at Γ. Here k is in the reciprocal axes of the conventional cell."]}, "run_times": {"relaxation_and_ground_state": ["The learned potential PET-MAD, first guess at the structure, which DFT may not use (12 atoms): 14 s on 4 vCPUs (AMD EPYC).", "r²SCAN single point, 4 runs (12 atoms): from 10 s (4×4×4 k-mesh, light settings) to 42 s (4×4×4 k-mesh, spin-polarised) on 4 vCPUs (Intel Xeon), summing to 2.0 min.", "r²SCAN relaxation (12 atoms, 105 k-points, 7 steps): 18 s on 16 vCPUs (Intel Xeon).", "r²SCAN single point with band energies (12 atoms, 5×5×5 k-mesh, bands at 95 k-points): 16 s on 16 vCPUs (Intel Xeon).", "r²SCAN single point with band energies, 2 runs (12 atoms, 5×5×5 k-mesh): 13 s (bands at 11 k-points) and 25 s (bands at 10 k-points) on 4 vCPUs (Intel Xeon).", "Together these used 20 vCPU-minutes."]}}